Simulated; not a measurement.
{"formula": "Gd3Ga5O12", "space_group": "Ia-3d", "property": "the elastic constants, and the bulk, shear and Young's moduli", "method": {"name": "small strains, starting from the crystal as relaxed in PBE", "program": "our DFT code", "run_in": "PBE", "as_run": ["Our DFT code strained the relaxed crystal, in PBE."], "in_general": "The cell is strained slightly along each independent direction, its atoms are relaxed, and the elastic constants are read from the stresses, in the ground state's own method and magnetic order. The moduli are Hill's means for a dense polycrystal at 0 K. They say how a perfect crystal gives at first, and nothing of when it yields or breaks. Our DFT code, VASP or ABINIT gives the forces and stresses, and our own scripts fit the constants to them. Outside our DFT code they also relax the atoms, and they correct VASP's stress for its cutoff."}, "notes": ["Our DFT code strained the relaxed crystal, in PBE."], "values": {"bulk_modulus_in_GPa": 151, "shear_modulus_in_GPa": 76, "Young's_modulus_in_GPa": 196}, "structure": {"cell": {"a": 12.509}, "sites": [["Gd", "24c", 0.125, 0, 0.25], ["Ga", "16a", 0, 0, 0], ["Ga", "24d", 0.375, 0, 0.25], ["O", "96h", 0.0278, 0.0542, 0.6498]], "relaxed_in": "PBE", "starting_structure": "a measured one from the Crystallography Open Database"}, "notes_on_the_results": {"notes": ["Elastic constants in GPa (atoms relaxed under strains of about 1%, averaged over magnetic domains): C₁₁ = 246, C₁₂ = 103, C₄₄ = 80.0.", "A polycrystal, by Hill's mean: bulk modulus 151 GPa, shear modulus 76.4 GPa, Young's modulus 196 GPa, Poisson's ratio 0.28."]}, "run_times": {"this_calculation": ["Our DFT code, PBE relaxation in a fixed cell for the elastic constants, 5 runs (80 atoms, 3×3×3 k-mesh, spin-polarised): from 3.5 min (3 steps) to 25 min (6 steps) on 16 vCPUs, summing to 79 min."]}}